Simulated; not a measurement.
{"formula": "MgGeSb2", "space_group": "I-42d", "property": "point defect", "of": {"defect": "Eu on Mg's site"}, "method": {"name": "r²SCAN+rVV10 supercell at one k-point, searched from several starting structures in PBEsol, corrected for its size, and set against HSE06's band edges", "program": "VASP 6.6.1, with our DFT code for the band edges and the permittivity, and pydefect 0.10.1 for the correction", "known_error": "Levels of a 4f shell weren't checked against measurement, but in r²SCAN Eu's lay 1.1 and 2.9 eV nearer the valence band, in two crystals, than an empirical model of spectra puts them; formation energies were 0.5 eV off for Schottky and Frenkel pairs, nearly all in halides, and a like calculation of neutral oxygen vacancies was 0.8 eV off."}, "notes": ["Charges from +3 to −3 were calculated, in a supercell of 48 atoms whose images lie 11.8 Å apart. There, at one mean-value k-point, away from Γ, VASP relaxed 27 defect structures with PBEsol, and then, with r²SCAN+rVV10, the best at each charge that the defect held. A relaxation stops, often at its first step in the second functional, once it is predicted to gain under 4 meV more in the first or 8 meV in the second, and that gain is counted. One that runs out of steps may have up to 50 meV left. The size correction (after Kumagai and Oba) uses a static permittivity of 14.1 to 14.9 by axis.", "The remaining notes are on the crystal's structure and ground state.", "Without spin–orbit coupling, a narrow gap in r²SCAN+rVV10 of a compound of Sb, Te, Hg or Tl can be too wide as well as too narrow.", "With spin–orbit coupling a gap in r²SCAN+rVV10 is usually too narrow, so it needn't be nearer the real one than the gap without."], "caution": "Some of these results are doubtful; see the notes after them.", "structure": {"cell": {"a": 6.41, "c": 12.089}, "sites": [["Mg", "4a", 0, 0, 0], ["Ge", "4b", 0, 0, 0.5], ["Sb", "8d", 0.2717, 0.25, 0.125]], "relaxed_in": "r²SCAN+rVV10", "starting_structure": "a calculated one from the Alexandria database"}, "values": {"host_band_gap_eV": 1.0, "stable_charges": [1, 0], "transition_levels": [{"charges": "+1/0", "above_valence_band_eV": 0.06, "below_conduction_band_eV": 0.93}], "formation_energy_with_fermi_level_at_valence_band_top_eV": {"+3": 2.24, "+2": 1.95, "+1": 1.77, "0": 1.84, "-1": 2.92, "-2": 4.24, "-3": 5.57}, "formation_energy_with_fermi_level_in_mid_gap_eV": 1.84, "growth_for_these_energies": {"favours_the_defect": "most", "chemical_potentials_from_elements_at_0_K_eV": {"Eu": -2.91, "Mg": -0.82}, "in_equilibrium_with": ["the phases into which the crystal would decompose, in its place", "solid Mg₃Sb₂ from the Materials Project", "solid EuMg₂Sb₂ from the Materials Project"]}, "unpaired_electrons": {"+1": 6, "0": 7}}, "ground_state": {"method": "r²SCAN+rVV10", "program": "our DFT code", "energy_above_hull_meV_per_atom": 94, "magnetic_order": "none"}, "notes_on_the_results": {"notes": ["Aligned by the mean electrostatic potential, HSE06's valence-band top lies 0.16 eV below r²SCAN+rVV10's, and its conduction-band bottom 0.10 eV above r²SCAN+rVV10's, whose gap is 0.73 eV with the supercell's settings. These values leave out spin–orbit coupling, which narrows the ground state's gap by 0.16 eV. Unless it is said below, a deep level stays put while those edges move, so its depth changes by that edge's shift.", "No negative state was found to be stable in the gap (though the crossing (0/−1) lies only 0.09 eV inside the conduction band).", "At a charge of +1, with six unpaired electrons and 93% of the atoms' spin on one Eu, it has 6 Sb at 3.06 to 3.68 Å and 1 Ge at 3.63 Å, where Mg had 4 Sb at 2.81 Å, and lies 1.5 Å off the site, and one Sb atom has moved 1.0 Å away from the defect's site. At a charge of 0, with seven unpaired electrons and 99% of the atoms' spin on one Eu, it has 5 Sb at 3.09 to 3.56 Å, 1 Ge at 3.32 Å and 2 Mg at 3.73 Å, where Mg had 4 Sb at 2.81 Å, and lies 1.4 Å off the site, and one Sb atom has moved 1.3 Å away from the defect's site.", "These energies put the crystal 94 meV per atom above its competing phases of other formulas, so it is taken as level with them, which narrows the chemical potentials' range or fixes them.", "At a charge of −2 and −3 at least one starting structure didn't settle, or rearranged the whole cell, and is left out. Where Eu has a partly filled d or f shell, its levels are less sure, since r²SCAN misplaces such a shell. Spin–orbit coupling is left out, though it is strong in the f shell of Eu.", "No growth is in equilibrium with so unstable a crystal. Its own atoms' chemical potentials are on average 0.09 eV higher than those that are used, and one element's may be many times that, which would shift the formation energies, but not the levels.", "At a charge of +3, +2, −1, −2 and −3, where it isn't stable, the last carriers may be the band's own, which only so small a cell holds near the defect. The level (+1/0) lies inside r²SCAN's own valence band, and would leave the gap if it moved with that edge to HSE06's. The level (+1/0) lies so near the valence-band top that the charge +1 may not be stable. Each charge's spin was set by Hund's rule. Only the nearest neighbours are listed, so longer bonds may be left out."]}, "run_times": {"this_property": ["Our DFT code, r²SCAN single point, 2 runs (8 atoms): 8 s (36 k-points) and 11 s (147 k-points) on 4 vCPUs (AMD EPYC).", "Our DFT code, r²SCAN single point with band energies, 2 runs (8 atoms, 5×5×5 k-mesh): 9 s (bands at 7 k-points) and 21 s (bands at 61 k-points) on 4 vCPUs (AMD EPYC).", "Our DFT code, HSE06 single point with band energies (8 atoms, 75 k-points, bands at 3 k-points): 64 s on 16 vCPUs (AMD EPYC).", "Our DFT code, r²SCAN single point with band energies (8 atoms, 75 k-points, bands at 4 k-points): 7 s on 4 vCPUs (AMD EPYC).", "Our DFT code, r²SCAN DFPT Γ-point phonons, permittivity and Born charges with their ground state (8 atoms, 147 k-points, further k-points of its own for the field's response): 59 s on 16 vCPUs (AMD EPYC).", "pydefect, finite-size charge corrections, 30 runs: 2 to 3 s each on 4 vCPUs, summing to 70 s.", "Its runs, timed or not, include those on the perfect crystal, and any on an element, but not those behind its hull of competing phases."]}}